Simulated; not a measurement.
{"material": "amorphous Ta₆₇Si₁₇Ti₁₆ oxide", "family": "optical oxide films and glasses", "design": {"base": "Ta", "second": "Si", "second_percent": 17, "third": "Ti", "third_percent": 16, "fourth": null, "fourth_percent": 0}, "nominal_atomic_percent": {"O": 70.01, "Si": 5.1, "Ta": 20.09, "Ti": 4.8}, "method": "One cell of this glass, which learned potentials quenched from the melt and DFT then relaxed. One cell's values scatter about the glass's. Springs kept the hot anions from pairing. So fast a quench leaves more disorder than a real glass has, and the composition may really crystallise or unmix. VASP then calculated the cells in r²SCAN+rVV10 at one k-point, without spin. A cell counts as relaxed if no force is over 0.15 eV/Å. A learned potential proposes how the ions follow a strain or a field, and directions in which it slides are pinned. That can leave one cell's modulus a fifth too high. The moduli are Voigt's averages, an upper bound. Neighbours are counted within 1.32 times the cation's usual distance to its three nearest anions, and their means are over the cations. The mean bond length averages each kind of bond's median. The formation energy is from the elements' crystals and molecules, whose runs had their own cutoff and k-meshes, with no correction. The electrons' responses are plain r²SCAN's. The spectrum is of independent electrons on a finer mesh, with the empty bands raised by HSE06's shift. Tauc's line is fitted where α is 30,000 to 200,000 per cm, and no gap is given where it ends well below the cells' lowest transitions. The index is at 633 nm, from ε∞ in a finite field, with that spectrum's dispersion.", "check_against_measurements": {"summary": "Against measurements on dense films and bulk glasses of oxides and oxynitrides, this method's mean error, and its root-mean-square error in a change, were: density 1% low and 5% (45 cases); Young's modulus 18% low and 21% (29 cases); index 1% high and 3% (34 cases); dielectric constant κ 3% low and 37% (76 cases); Tauc gap 13% low and 23% (31 cases, and 1 with no value). Over amorphous materials of all sorts, they were 1% high and 2% for 50 bond lengths, and 1% high and 13% for 53 coordination numbers. No formation energy or thermal conductivity was compared.", "properties": {"density": {"bar": "met", "least_change_taken_as_resolved": "12%"}, "Young's modulus": {"bar": "missed, with an error in a change of 21% (23% among films), against a bar of 11% and 64% for predicting no change", "least_change_taken_as_resolved": "26%"}, "refractive index": {"bar": "missed, with an error in a change of 4.1% among films, against a bar of 3.5% and 19% for predicting no change", "least_change_taken_as_resolved": "7%"}, "dielectric constant κ": {"bar": "missed, with an error in a change of 37% (45% among films), against a bar of 15% and 90% for predicting no change", "least_change_taken_as_resolved": "57%"}, "Tauc gap": {"bar": "missed, with an error in a change of 23%, against a bar of 9% and 39% for predicting no change", "least_change_taken_as_resolved": "26%"}, "mean bond length": {"bar": "missed, with an error in a change of 2.7% among films, against a bar of 2% and 22% for predicting no change", "least_change_taken_as_resolved": "4%"}, "mean coordination number": {"bar": "missed, with an error in a change of 13% (15% among films), against a bar of 10% and 69% for predicting no change", "least_change_taken_as_resolved": "17%"}}}, "atoms_in_the_cell": {"O": 70, "Si": 5, "Ta": 20, "Ti": 5}, "density_g_per_cm3": 5.565, "youngs_modulus_gpa": 63.967, "mean_coordination": 4.933, "mean_bond_length_angstrom": 1.872, "formation_energy_ev_per_atom": -3.031, "bulk_modulus_gpa": 42.448, "shear_modulus_gpa": 25.61, "failures": [], "structure_from_the_learned_potential": {"cubic_cell_side_angstrom": 11.51, "positions_angstrom": {"O": [[2.88, 6.692, 6.018], [7.956, 3.708, 2.111], [8.946, 10.26, 7.222], [5.579, 0.813, 3.038], [7.561, 3.16, 7.585], [6.309, 5.818, 4.255], [6.935, 3.077, 4.246], [6.948, 1.047, 5.789], [5.365, 3.912, 9.465], [5.14, 10.575, 5.272], [9.025, 7.797, 0.483], [3.331, 10.493, 2.255], [3.611, 9.162, 8.885], [4.437, 7.761, 3.952], [2.812, 3.559, 6.621], [9.15, 7.289, 9.114], [0.464, 5.942, 6.997], [0.678, 3.887, 8.87], [0.93, 7.311, 4.38], [4.814, 6.736, 10.057], [1.412, 1.444, 7.629], [2.449, 7.365, 10.84], [7.883, 9.814, 4.92], [3.071, 2.255, 9.771], [6.961, 8.643, 8.606], [7.633, 0.765, 9.01], [8.81, 9.937, 10.04], [11.083, 8.671, 6.421], [4.656, 8.151, 0.733], [11.484, 5.933, 10.092], [1.705, 5.443, 2.557], [2.414, 9.331, 6.439], [9.969, 9.839, 2.009], [2.396, 10.052, 11.305], [3.784, 4.813, 4.4], [8.086, 0.487, 3.326], [4.136, 3.235, 0.492], [5.987, 9.584, 2.726], [10.278, 2.802, 10.369], [2.949, 5.085, 8.75], [9.952, 1.322, 0.963], [4.129, 1.779, 5.127], [1.095, 2.611, 4.871], [5.44, 1.454, 10.487], [3.494, 11.427, 7.137], [1.044, 10.374, 8.738], [0.942, 11.418, 1.474], [5.077, 7.89, 6.592], [7.443, 1.637, 0.83], [10.087, 4.414, 0.692], [7.746, 3.358, 10.431], [2.417, 7.995, 2.302], [3.793, 5.735, 0.877], [1.495, 7.691, 8.357], [5.072, 5.22, 6.769], [8.773, 4.456, 5.167], [9.741, 8.214, 4.154], [9.729, 1.958, 5.95], [10.794, 0.887, 3.526], [5.844, 10.713, 7.705], [3.254, 0.853, 0.456], [11.454, 7.261, 1.975], [6.855, 6.023, 8.48], [0.34, 11.31, 5.789], [8.675, 6.379, 2.77], [5.267, 1.992, 7.804], [1.38, 3.835, 0.212], [8.32, 7.431, 6.676], [2.781, 2.953, 2.801], [11.488, 8.755, 10.565]], "Si": [[4.015, 1.936, 11.07], [7.78, 7.283, 8.244], [1.311, 6.968, 2.845], [2.455, 11.11, 1.023], [3.931, 6.97, 11.371]], "Ta": [[4.172, 8.802, 2.418], [6.56, 10.784, 4.002], [1.206, 7.533, 6.268], [9.274, 8.807, 5.855], [7.055, 1.838, 2.612], [4.614, 6.33, 5.275], [9.771, 7.945, 2.235], [2.217, 3.047, 8.313], [5.148, 0.812, 6.431], [2.931, 3.156, 4.714], [7.816, 4.964, 3.629], [1.757, 8.92, 9.953], [1.592, 11.091, 7.164], [5.003, 5.46, 8.651], [6.631, 2.373, 9.291], [2.727, 4.227, 1.397], [4.343, 9.448, 7.245], [8.997, 2.879, 0.295], [8.052, 2.745, 5.888], [7.718, 10.431, 8.564]], "Ti": [[9.706, 8.386, 10.433], [10.701, 0.041, 1.936], [11.284, 1.413, 5.116], [1.147, 5.862, 8.716], [11.297, 4.235, 10.827]]}}, "structure_relaxed_by_dft": {"cubic_cell_side_angstrom": 11.516, "positions_angstrom": {"O": [[2.84, 6.625, 5.967], [7.923, 3.74, 2.021], [8.976, 10.289, 7.246], [5.534, 0.804, 2.982], [7.473, 3.222, 7.498], [6.275, 5.842, 4.185], [6.87, 3.119, 4.175], [6.876, 1.08, 5.747], [5.389, 4.005, 9.425], [5.161, 10.574, 5.27], [8.972, 7.811, 0.484], [3.333, 10.478, 2.306], [3.596, 9.153, 8.989], [4.451, 7.794, 4.031], [2.78, 3.569, 6.613], [9.137, 7.366, 9.111], [0.432, 5.935, 7.0], [0.762, 3.824, 8.898], [0.893, 7.319, 4.385], [4.836, 6.751, 10.075], [1.582, 1.389, 7.771], [2.461, 7.325, 10.891], [7.928, 9.941, 4.909], [3.14, 2.376, 9.918], [6.941, 8.695, 8.536], [7.629, 0.845, 8.899], [8.738, 10.014, 10.079], [11.11, 8.694, 6.402], [4.67, 8.129, 0.776], [11.498, 5.871, 10.082], [1.713, 5.422, 2.59], [2.419, 9.271, 6.515], [10.092, 9.858, 1.872], [2.322, 9.991, 11.39], [3.784, 4.756, 4.35], [8.043, 0.607, 3.319], [4.246, 3.149, 0.693], [6.018, 9.583, 2.747], [10.291, 2.808, 10.351], [2.981, 5.12, 8.718], [9.997, 1.378, 0.997], [4.044, 1.719, 5.147], [1.024, 2.568, 4.918], [5.522, 1.527, 10.477], [3.503, 11.332, 7.135], [1.044, 10.332, 8.81], [1.035, 0.056, 1.472], [4.98, 7.772, 6.727], [7.478, 1.629, 0.777], [10.138, 4.396, 0.702], [7.768, 3.382, 10.388], [2.447, 7.962, 2.337], [3.841, 5.686, 0.883], [1.496, 7.653, 8.389], [5.098, 5.151, 6.719], [8.755, 4.456, 5.08], [9.749, 8.339, 4.09], [9.651, 1.938, 5.903], [10.791, 0.722, 3.558], [5.824, 10.742, 7.726], [3.425, 0.722, 0.396], [11.478, 7.244, 1.948], [6.88, 6.077, 8.405], [0.292, 11.339, 5.911], [8.725, 6.402, 2.778], [5.143, 2.003, 7.818], [1.447, 3.817, 0.236], [8.347, 7.506, 6.623], [2.684, 2.876, 2.83], [11.436, 8.697, 10.582]], "Si": [[4.115, 1.944, 11.15], [7.798, 7.351, 8.187], [1.308, 6.958, 2.858], [2.513, 11.105, 1.038], [3.959, 6.947, 11.408]], "Ta": [[4.193, 8.794, 2.465], [6.546, 10.847, 3.994], [1.202, 7.528, 6.276], [9.307, 8.903, 5.827], [6.974, 1.889, 2.537], [4.59, 6.271, 5.257], [9.806, 7.969, 2.203], [2.341, 3.055, 8.371], [5.104, 0.787, 6.449], [2.872, 3.119, 4.737], [7.789, 4.989, 3.554], [1.718, 8.862, 10.016], [1.587, 11.066, 7.238], [5.022, 5.553, 8.592], [6.627, 2.457, 9.219], [2.758, 4.199, 1.464], [4.34, 9.401, 7.353], [9.002, 2.886, 0.272], [7.991, 2.77, 5.81], [7.711, 10.498, 8.556]], "Ti": [[9.634, 8.458, 10.461], [10.787, 0.054, 1.886], [11.224, 1.367, 5.126], [1.143, 5.822, 8.691], [11.35, 4.203, 10.857]]}}, "run_times": ["melt and quench on the learned potential PET-MAD-S 1.6 (with VASP's single points, to correct its pressure), 6 runs (97 to 100 atoms): 6,070 to 6,892 s each on 4 vCPUs (AMD EPYC).", "r²SCAN+rVV10 relaxation in VASP, 6 runs (97 to 100 atoms): 470 to 1,885 s each on 16 vCPUs (AMD EPYC).", "r²SCAN response to a field in VASP, 4 runs (97 to 100 atoms): 1,721 to 3,291 s each on 16 vCPUs (AMD EPYC).", "r²SCAN+rVV10 force constants in VASP, 4 runs (97 to 100 atoms): 657 to 1,063 s each on 16 vCPUs (AMD EPYC, Intel Xeon).", "r²SCAN+rVV10 elastic constants in VASP, 6 runs (97 to 100 atoms): 862 to 1,992 s each on 16 vCPUs (AMD EPYC, Intel Xeon).", "HSE06 levels in VASP, 4 runs (97 to 100 atoms): 216 to 266 s each on 16 vCPUs (AMD EPYC, Intel Xeon).", "r²SCAN optical spectrum in VASP, 4 runs (97 to 100 atoms): 618 to 709 s each on 16 vCPUs (AMD EPYC, Intel Xeon).", "r²SCAN response to a field in VASP (again, by damped steps, as the Born charges had missed their sum rule) (100 atoms): 2,523 s on 16 vCPUs (Intel Xeon)."]}